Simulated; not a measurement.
{"formula": "YbHAt", "space_group": "P4/nmm", "property": "spin–orbit splittings at the band edges", "method": {"name": "r²SCAN with spin–orbit coupling", "program": "dft", "known_error": "In our tests on 11 semiconductors with no atom heavier than tellurium, r²SCAN's split-off energies were typically 5% under the measured ones (in Carrier and Wei, arXiv:cond-mat/0403409), while its gaps are usually too narrow, and its spin splittings have had only one test against measurement (Sakano et al., arXiv:1205.3005)."}, "notes": ["The bands, and so the gap, were made self-consistent with spin–orbit coupling, with no atom moved.", "The crystal has an inversion, which with time reversal keeps every level twofold, so no band's spins are split.", "Coordinates of k are in the reciprocal axes of the conventional cell.", "The remaining notes are on the crystal's structure and ground state.", "Nearly all the compounds of At from which the hull is built are copies of like elements' compounds, so a missing competing phase is likelier than usual.", "r²SCAN puts ytterbium's filled 4f states too high, so the real gap may be much wider than r²SCAN's.", "The ground state's two gaps alone don't show whether spin–orbit coupling has inverted the bands.", "With spin–orbit coupling a gap in r²SCAN+rVV10 is usually too narrow, unless the bands are inverted, so it needn't be nearer the real one than the gap without."], "caution": "The crystal's structure or ground state is in some doubt; see the notes after the results.", "structure": {"origin_choice": 2, "cell": {"a": 4.013, "c": 8.939}, "sites": [["Yb", "2c", 0.25, 0.25, 0.1262], ["H", "2a", 0.75, 0.25, 0], ["At", "2c", 0.25, 0.25, 0.6839]], "relaxed_in": "r²SCAN+rVV10", "starting_structure": "a guess, made by putting other elements into another crystal's structure, with its cell estimated from like compounds, by learned potentials and a fit to DFT's volumes"}, "values": {"r²SCAN_gap_without_the_coupling_eV": 0.46, "r²SCAN_gap_with_the_coupling_eV": 0.15, "valence_top_at": "Z", "conduction_bottom_at": "near k = (0.49, 0.48, 0)", "valence_spin_splitting_meV": 0, "valence_spin_splitting_coefficient_α_eV_Å": 0, "conduction_spin_splitting_meV": 0, "conduction_spin_splitting_coefficient_α_eV_Å": 0}, "ground_state": {"method": "r²SCAN+rVV10", "program": "dft", "energy_above_hull_meV_per_atom": 0, "magnetic_order": "none"}, "notes_on_the_results": {"notes": ["Without the coupling, neither edge is a threefold level that lies clear of the other bands, so no split-off energy is given.", "The remaining notes are on the crystal's structure and ground state.", "One compound that might be among its lowest competing phases, Yb₆At₁₃ (structure by analogy, space group P-1, with 38 atoms in its primitive cell), went uncalculated, so the energy above the hull may be too low.", "r²SCAN binds trivalent Yb too weakly, by about 0.6 eV for each Yb atom beyond its usual error, and divalent YbCl₂ by 0.4, in our tests against measurement. Spin–orbit coupling, left out unless a result names it, is strong in At. In our r²SCAN tests it raised four astatides' formation energies by 0.2 eV per At atom, lowered KAtF₄'s by as much, and narrowed the astatides' gaps by up to 0.9 eV."]}, "run_times": {"this_property": ["r²SCAN single point, 2 runs (6 atoms): 11 s (64 k-points) and 25 s (294 k-points) on 4 vCPUs (Intel Xeon).", "r²SCAN single point with band energies, 2 runs (6 atoms, 192 k-points): 26 s (bands at 36 k-points) and 36 s (bands at 106 k-points) on 4 vCPUs (Intel Xeon).", "r²SCAN+SOC single point with band energies (6 atoms, 100 k-points, with a search for the band edges over many further k-points): 1.7 min on 16 vCPUs (Intel Xeon).", "Together these used 33 vCPU-minutes."]}}